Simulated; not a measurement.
{"material": "amorphous Sn₅₉In₂₇Ga₁₄ oxide", "nominal_atomic_percent": {"Ga": 5.01, "In": 9.66, "O": 64.22, "Sn": 21.11}, "how_its_cells_were_made": "The learned potential PET-MAD-S 1.6 cooled 6 melts of about 100 atoms (starting temperature 3400 to 3700 K) at 75 to 81 K/ps, with its pressure corrected to DFT's, to 45% of their starting temperature, and then to 300 K in a few ps. VASP, in r²SCAN+rVV10 without spin, then relaxed each glass's atoms and volume at 0 K. Springs kept the hot anions from pairing. So fast a quench leaves more disorder than a real glass has, and the composition may really crystallise or unmix.", "cell": "Number 5 of 6. One cell's values scatter about the glass's.", "atoms_in_the_cell": {"Ga": 5, "In": 9, "O": 63, "Sn": 21}, "structure": {"method": "A learned potential's quench, last relaxed in r²SCAN+rVV10 by our DFT code.", "cubic_cell_side_angstrom": 10.656, "positions_angstrom": {"Ga": [[0.62, 6.83, 9.87], [9.09, 0.11, 9.45], [5.76, 3.76, 8.15], [8.53, 7.29, 7.54], [5.22, 7.43, 2.71]], "In": [[1.78, 3.75, 3.27], [9.49, 5.82, 2.49], [1.94, 0.2, 3.98], [3.9, 9.43, 0.39], [0.28, 6.31, 5.82], [7.67, 1.1, 6.57], [7.08, 5.57, 5.4], [4.67, 9.06, 5.72], [3.71, 5.93, 5.39]], "O": [[5.81, 4.55, 3.96], [2.01, 5.56, 10.01], [9.18, 9.48, 2.79], [10.3, 0.17, 7.99], [5.53, 10.64, 6.94], [4.35, 4.59, 9.21], [3.89, 7.49, 10.15], [7.83, 10.3, 8.15], [2.21, 10.62, 0.4], [0.99, 2.89, 1.48], [1.44, 2.93, 7.26], [8.02, 10.35, 4.98], [8.44, 7.18, 1.16], [4.07, 2.78, 7.12], [1.3, 8.24, 8.78], [4.56, 0.91, 0.8], [8.74, 4.48, 0.98], [9.85, 7.15, 4.1], [5.64, 1.93, 9.08], [9.53, 6.22, 9.46], [0.53, 5.27, 7.69], [6.66, 2.88, 6.6], [3.17, 1.54, 2.81], [3.26, 4.01, 4.74], [1.97, 6.84, 4.65], [0.28, 4.53, 4.78], [7.42, 7.64, 5.96], [4.22, 9.86, 9.02], [0.32, 0.59, 2.47], [6.95, 8.11, 3.06], [10.59, 3.4, 9.66], [5.11, 7.9, 7.45], [1.07, 2.06, 4.46], [4.0, 10.58, 4.56], [0.88, 5.49, 2.3], [5.86, 6.16, 0.91], [8.96, 2.04, 5.07], [4.7, 9.19, 2.24], [3.59, 6.63, 2.12], [0.01, 0.95, 10.44], [7.37, 7.54, 8.95], [5.96, 1.94, 3.98], [8.79, 2.17, 2.44], [2.68, 8.73, 6.54], [2.66, 2.36, 9.51], [9.3, 9.52, 0.14], [1.8, 9.15, 2.7], [10.06, 8.06, 6.79], [6.88, 0.3, 2.01], [6.26, 3.14, 1.19], [2.92, 6.05, 7.31], [3.43, 3.9, 1.42], [8.73, 5.56, 6.79], [6.43, 9.69, 10.51], [9.42, 2.65, 7.45], [0.33, 10.2, 5.19], [5.39, 4.99, 6.53], [4.95, 7.34, 4.56], [0.76, 7.78, 0.83], [2.16, 0.4, 7.73], [8.28, 1.65, 10.23], [7.38, 4.52, 9.05], [8.3, 4.78, 3.81]], "Sn": [[0.49, 9.81, 1.11], [4.06, 1.03, 8.08], [2.77, 2.04, 0.88], [6.42, 1.43, 0.22], [2.4, 4.4, 8.35], [1.74, 7.21, 2.7], [7.71, 9.11, 1.39], [4.98, 0.5, 2.88], [3.24, 7.8, 8.28], [8.44, 8.48, 4.46], [9.8, 2.67, 0.73], [7.16, 3.41, 2.89], [9.41, 4.44, 8.37], [5.02, 3.2, 5.33], [9.46, 0.66, 3.74], [10.62, 2.93, 5.82], [3.95, 5.52, 0.36], [0.85, 9.51, 7.03], [6.2, 9.2, 8.55], [7.61, 5.95, 10.49], [0.85, 1.67, 8.73]]}}, "density": {"method": "The volume that VASP's r²SCAN+rVV10 gave after the learned potential's quench.", "known_error": "It was 4% from the measured density (root mean square) in 45 oxide glasses and dense films.", "g_per_cm3": 6.7}, "thermal_conductivity": {"method": "Calculated by the harmonic theory of Allen and Feldman, in r²SCAN+rVV10 without spin, by our plane-wave PAW DFT code. That relaxed the cell's atoms again at its volume, to 0.003 eV/Å, and found its force constants by perturbation theory, at 500 eV and Γ. They were interpolated to 4×4×4 wavevectors, with the long-ranged forces of the Born charges. A mode's diffusivity sums its couplings to the others by the heat flux, and we gave that sum's delta function a Gaussian's standard deviation of 1.1 meV, which is four spacings of the lower half of the modes. The modes have Bose–Einstein statistics, and the structure is frozen at every temperature. Anharmonicity, the long free paths of sound waves, any electrons' heat and a film's interfaces are left out.", "known_error": "It usually reads low, and it failed its check on films. For about 55 bulk oxide glasses at room temperature, it gave a median 0.8 of the measured value, and 0.65 to 1.1 for eight in ten. About a quarter of those were measured as diffusivities, which we multiplied by our own heat capacities. For 19 oxide and nitride films the median was 0.8 too, but that range was 0.5 to 1.6, and it predicted the changes between one laboratory's films no better than assuming none. In–Zn and In–Ga–Zn oxides read 0.45 to 0.75, and no oxide of Hf or Zr could be checked. Other temperatures are nearly unchecked, and the cold values can be much lower still, as Si₃N₄'s was at 100 K.", "at_300_k_w_per_m_k": 0.834, "along_x_y_and_z_at_300_k_w_per_m_k": [0.806, 0.842, 0.855], "by_temperature_w_per_m_k": {"100 K": 0.447, "150 K": 0.596, "200 K": 0.704, "250 K": 0.78, "300 K": 0.834, "400 K": 0.901, "500 K": 0.938, "600 K": 0.96}}, "dielectric_response": {"method": "Perturbation theory in r²SCAN+rVV10 by our DFT code, on a shifted 2×2×2 mesh, with the ions' part from the harmonic modes at Γ. One soft mode can dominate that part in a cell.", "known_error": "These weren't themselves checked against measurements. In 356 oxide cells both constants were a median 2% above those of a method in VASP, whose static constant erred by about 25% against measured oxides. That one was 1.6 to 1.8 times too high for five of nine films with much La or Zr, and only 0.4 to 0.6 of the four highest measured constants, those of Nb₂O₅, SrTa₂O₆, LaLuO₃ and a bismuth borate.", "electronic_dielectric_constant": 4.39, "static_dielectric_constant": 17.7, "mean_born_charges_e": {"Ga": 3.18, "In": 3.36, "O": -2.1, "Sn": 4.1}}, "run_times": ["r²SCAN+rVV10 relaxation, perturbation theory with a field and Allen–Feldman sums in our DFT code (98 atoms): 634 s on 16 vCPUs (AMD EPYC)."]}